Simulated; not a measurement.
{"formula": "Rb2Pu3O8(SeO3)2", "space_group": "P-1", "property": "magnetic ground state among collinear orders", "method": {"name": "r²SCAN", "program": "dft", "known_error": "On compounds of Ce, Yb and the actinides in our tests, it told rightly whether a magnet has a net moment or is an antiferromagnet in 29 of 41, and gave moments to 30 of 43 that have no magnetic order."}, "notes": ["The moments are spins alone, and a site's is that within a sphere whose radius is about 0.4 of its atom's shortest bond.", "A label such as Pu1 counts that element's sites, in the structure's order.", "The values with spin–orbit coupling rest on a further run, with no atom moved and the spins started along c. All the others leave it out. A small change in an actinide's spin doesn't show that the coupling matters little.", "A partly filled 5f shell has several states in r²SCAN, and a calculation can end in one that is up to 0.1 eV per atom above the lowest, with another gap and another ranking of the magnetic orders.", "The moments on plutonium are the spins alone, without the orbital moment, which opposes the spin and is usually as large or larger. The real moments on plutonium, and their order, may be quite different, or they may vanish.", "r²SCAN puts the filled 5f levels of plutonium too high and the empty ones too low, so the real gap may be much wider than r²SCAN's, as it was by 1.5 to 2 eV in our tests of three dioxides."], "caution": "Some of these results are doubtful; see the notes after them.", "values": {"magnetic_order": "ferromagnetic", "kind_of_order_is_decided_in_this_method": false, "net_moment_μB_per_formula_unit": 6.0, "magnetisation_T": 0.19, "site_moments_μB": {"Pu1": 1.71, "Pu2": 1.65, "O2": -0.1, "O4": -0.05, "O6": -0.1, "O7": -0.09}, "with_spin_orbit": {"sizes_of_spin_moments_μB": {"Pu": 1.54}, "net_spin_moment_μB_per_formula_unit": 5.61}, "without_it_on_the_same_k_points": {"sizes_of_spin_moments_μB": {"Pu": 1.67}, "net_spin_moment_μB_per_formula_unit": 6.0}, "list_of_orders": [{"order": "spins opposed in none of the Pu2–Pu2 pairs at 3.68 Å, all at 5.90 Å and all at 6.33 Å", "energy_meV_per_magnetic_atom": -0.4}, {"order": "spins opposed in none of the Pu2–Pu2 pairs at 3.68 Å, none at 5.90 Å and all at 6.33 Å", "energy_meV_per_magnetic_atom": 0.0}, {"order": "parallel spins", "energy_meV_per_magnetic_atom": 0}, {"order": "spins opposed in none of the Pu2–Pu2 pairs at 3.68 Å, all at 5.90 Å and none at 6.33 Å", "energy_meV_per_magnetic_atom": 0.0}, {"order": "spins opposed in all of the Pu2–Pu2 pairs at 3.68 Å, all at 5.90 Å and none at 6.33 Å", "energy_meV_per_magnetic_atom": 4.8}]}, "structure": {"cell": {"a": 6.941, "b": 7.173, "c": 8.452, "alpha": 108.56, "beta": 100.35, "gamma": 101.68}, "sites": [["Rb", "2i", 0.2825, 0.6427, 0.1776], ["Pu", "1a", 0, 0, 0], ["Pu", "2i", 0.4055, 0.8096, 0.7776], ["Se", "2i", 0.1498, 0.3131, 0.4342], ["O", "2i", 0.0392, 0.7114, 0.7395], ["O", "2i", 0.0677, 0.2043, 0.9266], ["O", "2i", 0.2805, 0.5612, 0.4908], ["O", "2i", 0.3127, 0.9667, 0.016], ["O", "2i", 0.2787, 0.1787, 0.3105], ["O", "2i", 0.3735, 0.0003, 0.6932], ["O", "2i", 0.4295, 0.61, 0.8543]], "relaxed_in": "r²SCAN", "starting_structure": "a guess, made by putting other elements into another crystal's structure, and relaxing or resizing it with learned potentials"}, "ground_state": {"method": "r²SCAN", "program": "dft", "energy_above_hull_meV_per_atom": 0}, "notes_on_the_results": {"notes": ["By their coarse meshes of k-points, the list's energies can be several meV off.", "The crystal's relaxation moved far from the starting structure.", "The magnetic order is undecided, since the lowest states are too close to rank with confidence. One of them has opposed spins and no net moment, and the values are for another.", "This is the lowest state found from 19 collinear starts. The list's distances and energies, per Pu, are from rougher runs with fewer k-points, on the structure relaxed from parallel spins. With the full k-points, and relaxed only where that promised a gain, the best other state lies 0.1 meV per Pu higher. The gap depends on the order: in r²SCAN and on the same k-points, another state, with opposed spins and no net moment, has a gap that is 0.05 eV wider. The list leaves out further states, from +2.3 up."]}}